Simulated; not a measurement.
{"formula": "YCu2P2", "space_group": "P-3m1", "property": "Bader charges", "method": {"name": "r²SCAN, with Bader's analysis of the density", "program": "our DFT code", "known_error": "In our tests on over 100 crystals, our DFT code's and VASP's mean charges of an element differed by 0.01 e in the median, and by about 0.3 e at most, in perchlorates, where our DFT code's match a calculation with all the electrons."}, "notes": ["A Bader charge is not an oxidation state: in a salt it's usually smaller, and in an alloy it also counts how the atoms share the space.", "Our own script averages the atoms' charges, and gives any maximum of the density on a bond between two like atoms of a non-metal or metalloid to those atoms.", "Electrons between the atoms, as in an electride, count as an atom's unless the density has a maximum there."], "values": {"mean_charges_e": {"Y": 1.78, "Cu": 0.27, "P": -1.16}, "mean_basin_volumes_Å3": {"Y": 14.5, "Cu": 13.1, "P": 21.7}}, "structure": {"cell": {"a": 3.893, "c": 6.408}, "sites": [["Y", "1a", 0, 0, 0], ["Cu", "2d", "1/3", "2/3", 0.3645], ["P", "2d", "1/3", "2/3", 0.7333]], "relaxed_in": "r²SCAN", "starting_structure": "a calculated one from the Alexandria database"}, "ground_state": {"method": "r²SCAN", "program": "our DFT code", "energy_above_hull_meV_per_atom": 0, "magnetic_order": "none"}, "run_times": {"this_property": ["Our DFT code, r²SCAN single point with Bader charges (5 atoms, 1,352 k-points): 19 s on 4 vCPUs (AMD EPYC)."]}}